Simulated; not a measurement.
{"material": "amorphous SiO₂/largely crystalline HfO₂ with an oxide layer of 75% Cs and 25% Mg", "family": "dipole layers between amorphous silica and largely crystalline hafnia", "design": {"dopant": "Cs", "codopant": "Mg", "share": 25}, "added_cations_1e14_per_cm2": {"Cs": 5.44, "Mg": 1.81}, "method": "Learned potentials made this structure. NEP89 quenched the two films, and PET-MAD relaxed them, and then, with every mass set to 25 u, melted the middle of the stack at 5000 K, held it at 3200 K for 4.5 ps, cooled it to 1400 K in 9 ps and then to 100 K, and relaxed it. r²SCAN at 500 eV (PAW, Γ point, dipole correction) then relaxed it for up to 12 steps, towards 0.12 eV/Å. Atoms tagged 0 stayed where the potentials put them, and those tagged 2 moved as one body. The undoped stacks' and crystalline oxides' values were calculated beforehand in the DFT code, with the same PAW files. A threshold shift is the vacuum step of a blank, which is the same stack with a layer of HfO₂, less this stack's.", "check_against_measurements": "This method missed its check: for six elements, differences between mean shifts were 0.32 V off, where 0.25 was allowed and predicting no change gives 0.44. That supports a large change's direction, and not its size. The other quantities are unchecked. No measured shift was compared for Cs.", "limits": "There is no silicon channel, gate metal or fixed charge, and the layer was put at the interface by hand. The potentials have no explicit long-range electrostatics. PET-MAD's energies favour large dipoles more than r²SCAN's do, so it probably exaggerates differences between layers. The slab's free faces can set its gap. The melt's height is fixed by an assumed volume for each oxide, which the added thickness mostly repeats.", "note": "This is one small glass. Its step scatters from glass to glass by 0.6 to 1.2 V, depending on the layer, so only the mean of many is a prediction. A state's shares are as the DFT code divides it among the atoms, and another division would give other shares.", "zero_of_the_shifts": "The blank only adds HfO₂ to HfO₂, which should shift nothing, yet its vacuum step lies 0.26 ± 0.05 V from that of the stack with no layer, for an unknown cause. So the zero of these shifts is unsure by about that much, and those from the blank were mostly more negative than the measured ones.", "threshold_shift_of_all_cells_V": {"mean": -1.752, "standard_error": 0.116, "cells": 122, "mean_from_the_stack_with_no_layer": -1.481}, "r2SCAN": {"vacuum_step_hafnia_less_silica_eV": 1.615, "slab_gap_eV": 1.949, "highest_filled_state_shares": {"Si": 0.0, "O": 0.94, "Hf": 0.05, "Cs": 0.01, "Mg": 0.01}, "lowest_empty_state_shares": {"Si": 0.35, "O": 0.6, "Hf": 0.0, "Cs": 0.05, "Mg": 0.0}, "threshold_shift_V": -3.124, "largest_force_left_eV_per_angstrom": 0.231, "dopants": {"Cs": {"effective_coordination_number": 4.41, "oxygen_bond_angstrom": 3.004, "share_of_its_oxygens_on_Si": 0.58, "share_of_its_oxygens_on_Hf": 0.5}, "Mg": {"effective_coordination_number": 4.29, "oxygen_bond_angstrom": 2.008, "share_of_its_oxygens_on_Si": 0.12, "share_of_its_oxygens_on_Hf": 0.88}}, "Si_O_Si_bridges": 46, "oxygens_on_one_Si": 4, "O_O_bonds": 0}, "structure_from_the_learned_potentials": {"cell_angstrom": [10.5, 10.5, 30.0], "elements": "Si O O O O O O Si O Si O O Si O Si Si O O O O O O O Si O Si Si Si O Si O O Si O Si O O O Si Si O O O O O O Si Si O O O O O O Si Si O O O O O Si Si O O O O Si O Si O Si O Hf Hf O Hf Hf Hf O O Hf Hf O O Hf Hf O Hf O O O O O O O Hf O Hf Hf O O O Hf O O O O O O Hf O O Hf O O O Hf O O O Hf O O O Hf O Hf O O O O O O O Hf Hf O Hf Hf O O O O Cs O Mg Cs O Cs Mg Cs Cs O O Cs O", "tags": "0001010101010001011001101010100111000001011010011110001100101100101111101222212122212212112121222111122122112211111112222221122111212121122121111111111111111", "positions_angstrom": [[4.192, 7.309, 6.343], [10.113, 2.678, 7.019], [5.676, 0.878, 5.221], [4.128, 5.65, 12.569], [7.445, 2.252, 6.727], [4.673, 5.839, 15.232], [2.158, 2.069, 6.498], [4.837, 9.943, 11.02], [2.629, 6.923, 6.116], [8.5, 3.898, 10.854], [1.363, 6.406, 8.444], [3.242, 10.239, 11.185], [7.486, 5.762, 8.678], [6.693, 7.176, 8.564], [5.198, 10.013, 6.04], [8.671, 0.239, 9.858], [8.448, 8.192, 6.477], [7.984, 5.291, 10.177], [10.328, 7.548, 10.431], [10.499, 6.681, 6.076], [5.989, 3.708, 5.353], [2.401, 4.265, 11.005], [9.909, 10.113, 10.708], [3.377, 1.341, 7.293], [8.084, 8.374, 11.844], [1.363, 6.176, 6.816], [6.898, 8.686, 12.972], [5.959, 2.256, 6.103], [5.352, 0.898, 10.45], [1.162, 3.162, 7.179], [6.44, 9.789, 7.061], [0.045, 8.661, 12.867], [1.307, 7.549, 9.71], [8.444, 3.743, 12.497], [8.837, 1.728, 7.324], [5.156, 6.067, 5.984], [8.263, 9.516, 8.88], [6.666, 4.734, 7.723], [5.213, 7.354, 9.181], [5.344, 5.843, 13.779], [4.788, 8.552, 5.437], [7.218, 2.994, 10.367], [4.631, 6.023, 10.011], [4.737, 2.256, 7.203], [7.76, 0.629, 11.145], [1.644, 3.34, 8.735], [6.424, 5.077, 6.129], [6.563, 1.721, 11.123], [7.756, 2.298, 14.693], [6.178, 2.238, 12.599], [1.393, 1.582, 10.716], [8.926, 6.031, 7.994], [8.643, 1.626, 8.931], [3.774, 10.405, 6.709], [3.409, 5.658, 11.081], [9.711, 8.658, 11.536], [4.245, 7.67, 7.941], [7.83, 5.786, 5.629], [5.564, 9.516, 12.393], [1.404, 4.589, 6.493], [1.67, 9.184, 9.486], [2.193, 0.208, 10.018], [8.938, 6.659, 6.484], [8.978, 0.225, 6.712], [2.338, 6.886, 10.841], [2.813, 1.052, 8.791], [6.368, 4.561, 13.775], [1.272, 3.203, 10.286], [10.166, 3.643, 10.609], [7.185, 3.184, 13.497], [5.147, 8.702, 10.052], [8.029, 9.513, 7.269], [7.658, 4.267, 21.009], [9.509, 1.504, 24.352], [4.261, 9.337, 23.251], [0.762, 7.898, 24.776], [6.01, 1.502, 24.353], [2.481, 10.425, 20.477], [9.509, 6.753, 24.351], [4.228, 4.539, 21.058], [2.511, 8.221, 22.959], [7.759, 9.34, 23.254], [2.51, 6.75, 24.348], [2.793, 1.873, 20.05], [0.756, 5.458, 24.718], [0.76, 4.087, 23.25], [9.527, 5.282, 20.464], [7.755, 5.46, 24.725], [4.505, 8.118, 19.268], [4.373, 9.828, 21.083], [7.761, 2.652, 24.778], [4.119, 2.481, 17.565], [6.01, 2.973, 22.963], [8.409, 6.337, 19.031], [7.761, 7.902, 24.779], [4.259, 7.899, 24.777], [7.758, 4.09, 23.252], [0.487, 0.886, 19.592], [7.276, 0.329, 15.872], [7.51, 8.089, 18.651], [2.288, 4.27, 18.982], [2.51, 2.97, 22.958], [4.258, 2.649, 24.777], [4.041, 3.386, 19.405], [7.755, 0.211, 24.727], [9.498, 0.251, 22.767], [7.734, 9.426, 21.216], [7.434, 9.652, 14.129], [0.762, 2.649, 24.776], [2.505, 0.246, 22.766], [0.845, 2.803, 19.057], [7.954, 9.342, 16.858], [0.528, 6.45, 19.901], [4.997, 0.786, 17.918], [5.793, 7.574, 17.552], [7.085, 1.666, 17.565], [6.213, 7.215, 13.411], [0.76, 9.337, 23.25], [9.508, 8.225, 22.963], [6.005, 0.25, 22.767], [0.756, 0.208, 24.72], [4.26, 4.088, 23.25], [2.506, 5.496, 22.765], [8.024, 1.358, 20.385], [3.768, 6.264, 18.73], [6.01, 6.75, 24.352], [6.004, 5.499, 22.765], [7.42, 2.925, 19.253], [0.806, 9.497, 21.194], [0.772, 2.565, 17.175], [4.26, 0.208, 24.722], [9.204, 9.115, 19.148], [6.011, 8.223, 22.963], [5.344, 0.208, 16.048], [9.497, 5.5, 22.766], [6.277, 0.215, 20.763], [9.543, 10.348, 20.58], [9.509, 2.974, 22.963], [2.51, 1.501, 24.35], [2.344, 5.911, 20.368], [4.259, 5.457, 24.721], [6.107, 7.384, 20.165], [0.672, 4.15, 21.085], [5.541, 1.877, 19.788], [0.467, 9.721, 17.18], [3.435, 9.994, 18.558], [5.114, 5.782, 17.371], [2.979, 3.123, 15.258], [2.871, 7.859, 20.4], [0.301, 5.885, 13.053], [6.054, 5.499, 20.722], [9.126, 4.819, 16.54], [3.769, 8.612, 15.153], [6.077, 9.774, 18.993], [9.382, 3.646, 19.087], [10.244, 0.988, 13.432], [5.932, 4.336, 18.75]]}, "structure_after_r2SCAN": {"cell_angstrom": [10.5, 10.5, 30.0], "elements": "Si O O O O O O Si O Si O O Si O Si Si O O O O O O O Si O Si Si Si O Si O O Si O Si O O O Si Si O O O O O O Si Si O O O O O O Si Si O O O O O Si Si O O O O Si O Si O Si O Hf Hf O Hf Hf Hf O O Hf Hf O O Hf Hf O Hf O O O O O O O Hf O Hf Hf O O O Hf O O O O O O Hf O O Hf O O O Hf O O O Hf O O O Hf O Hf O O O O O O O Hf Hf O Hf Hf O O O O Cs O Mg Cs O Cs Mg Cs Cs O O Cs O", "tags": "0001010101010001011001101010100111000001011010011110001100101100101111101222212122212212112121222111122122112211111112222221122111212121122121111111111111111", "positions_angstrom": [[4.192, 7.309, 6.343], [10.113, 2.678, 7.019], [5.676, 0.878, 5.221], [4.082, 5.752, 12.456], [7.445, 2.252, 6.727], [4.564, 6.034, 15.021], [2.158, 2.069, 6.498], [4.81, 9.984, 10.944], [2.629, 6.923, 6.116], [8.468, 3.882, 10.774], [1.363, 6.406, 8.444], [3.219, 10.253, 11.155], [7.486, 5.762, 8.678], [6.693, 7.176, 8.564], [5.198, 10.013, 6.04], [8.648, 0.252, 9.87], [8.448, 8.192, 6.477], [7.967, 5.31, 10.163], [10.313, 7.625, 10.402], [10.499, 6.681, 6.076], [5.989, 3.708, 5.353], [2.342, 4.318, 10.966], [9.908, 10.194, 10.712], [3.377, 1.341, 7.293], [8.106, 8.443, 11.785], [1.363, 6.176, 6.816], [6.896, 8.803, 12.886], [5.959, 2.256, 6.103], [5.309, 0.914, 10.292], [1.162, 3.162, 7.179], [6.44, 9.789, 7.061], [0.083, 8.702, 12.847], [1.282, 7.602, 9.689], [8.365, 3.753, 12.39], [8.837, 1.728, 7.324], [5.156, 6.067, 5.984], [8.263, 9.516, 8.88], [6.666, 4.734, 7.723], [5.213, 7.354, 9.181], [5.293, 5.986, 13.624], [4.788, 8.552, 5.437], [7.186, 3.016, 10.221], [4.599, 6.01, 9.933], [4.737, 2.256, 7.203], [7.678, 0.663, 11.093], [1.644, 3.34, 8.735], [6.424, 5.077, 6.129], [6.493, 1.764, 10.991], [7.58, 2.394, 14.522], [6.035, 2.367, 12.406], [1.383, 1.615, 10.704], [8.926, 6.031, 7.994], [8.643, 1.626, 8.931], [3.774, 10.405, 6.709], [3.36, 5.698, 11.005], [9.726, 8.747, 11.536], [4.245, 7.67, 7.941], [7.83, 5.786, 5.629], [5.554, 9.61, 12.301], [1.404, 4.589, 6.493], [1.637, 9.232, 9.439], [2.155, 0.241, 10.021], [8.938, 6.659, 6.484], [8.978, 0.225, 6.712], [2.328, 6.95, 10.783], [2.813, 1.052, 8.791], [6.304, 4.695, 13.598], [1.239, 3.223, 10.28], [10.13, 3.659, 10.53], [7.044, 3.28, 13.333], [5.126, 8.713, 10.012], [8.029, 9.513, 7.269], [6.987, 4.673, 20.451], [8.815, 1.937, 23.761], [3.567, 9.77, 22.66], [0.068, 8.331, 24.185], [5.316, 1.935, 23.762], [1.791, 10.863, 19.895], [8.815, 7.186, 23.76], [3.508, 4.977, 20.445], [1.817, 8.654, 22.368], [7.065, 9.773, 22.664], [1.816, 7.183, 23.757], [2.068, 2.309, 19.447], [0.062, 5.891, 24.127], [0.066, 4.52, 22.659], [8.857, 5.683, 19.933], [7.061, 5.893, 24.134], [3.816, 8.568, 18.712], [3.661, 10.24, 20.489], [7.067, 3.085, 24.188], [3.478, 2.87, 16.972], [5.316, 3.406, 22.372], [7.679, 6.754, 18.588], [7.067, 8.334, 24.188], [3.565, 8.332, 24.186], [7.064, 4.523, 22.662], [-0.242, 1.326, 18.903], [6.815, 0.63, 15.604], [6.862, 8.569, 18.385], [1.643, 4.688, 18.358], [1.816, 3.403, 22.367], [3.564, 3.082, 24.186], [3.364, 3.775, 18.828], [7.061, 0.644, 24.136], [8.804, 0.684, 22.177], [7.018, 9.824, 20.569], [7.428, 9.819, 13.972], [0.068, 3.082, 24.185], [1.811, 0.679, 22.175], [0.158, 3.246, 18.428], [7.412, 9.662, 16.62], [-0.138, 6.767, 19.176], [4.334, 1.166, 17.328], [5.181, 8.061, 17.109], [6.458, 2.029, 17.107], [6.211, 7.32, 13.269], [0.066, 9.77, 22.66], [8.814, 8.658, 22.372], [5.311, 0.683, 22.176], [0.062, 0.641, 24.129], [3.566, 4.521, 22.659], [1.812, 5.929, 22.175], [7.327, 1.794, 19.879], [3.086, 6.718, 18.117], [5.316, 7.183, 23.761], [5.31, 5.932, 22.174], [6.761, 3.343, 18.754], [0.131, 9.984, 20.609], [0.067, 3.202, 16.525], [3.566, 0.64, 24.132], [8.672, 9.408, 18.752], [5.317, 8.656, 22.373], [4.863, 0.515, 15.516], [8.803, 5.933, 22.175], [5.574, 0.674, 20.207], [8.884, 10.824, 19.995], [8.815, 3.407, 22.372], [1.816, 1.934, 23.759], [1.693, 6.303, 19.773], [3.565, 5.89, 24.13], [5.326, 7.797, 19.707], [0.016, 4.573, 20.482], [4.837, 2.294, 19.213], [0.152, 8.707, 17.212], [2.767, 10.419, 17.936], [4.659, 6.221, 17.023], [2.325, 3.939, 14.945], [2.081, 8.298, 19.73], [0.078, 5.933, 12.972], [5.363, 5.904, 20.173], [8.343, 5.349, 16.074], [3.406, 8.802, 14.679], [5.368, 10.221, 18.464], [8.697, 4.066, 18.527], [10.186, 0.936, 14.173], [5.282, 4.748, 18.251]]}, "run_times": ["melt and quench of 2 cells with the learned potential PET-MAD, 64 runs (157 atoms): 2,923 to 5,324 s each on 4 vCPUs (AMD EPYC, Intel Xeon).", "r²SCAN relaxation, 126 runs (157 atoms): 111 to 1,093 s each on 16 vCPUs (AMD EPYC, Intel Xeon).", "HSE06 single point, 4 runs (157 atoms): 379 to 848 s each on 16 vCPUs (AMD EPYC, Intel Xeon)."]}